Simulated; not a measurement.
{"formula": "NbB3", "space_group": "C2/c", "property": "phonon-limited electrical resistivity", "method": {"name": "Harmonic phonons and their coupling to the electrons by linear response in PBEsol, without spin–orbit coupling, and then the Boltzmann equation, whose result our own script scales to the converged plasma energy", "program": "dft", "known_error": "In our tests on 16 compounds, which were without spin–orbit coupling, it gave 0.45 to 1.6 times the measured resistivities, and typically 0.75 times."}, "notes": ["The mesh of phonons stands for a supercell 11 Å wide. The electrons' smearing of 0.4 eV, with which the phonons were calculated, can hide a weak charge-density wave. For the sums over the Fermi surface, the phonons and their coupling were interpolated onto a much denser mesh.", "The resistivity that is given without an axis is the inverse of the conductivity's mean over directions, the mean free path is a mean too, and the plasma energy a root mean square.", "In our tests on 19 superconductors, which were without spin–orbit coupling, λ in PBEsol missed the value inferred from experiment by a factor of 1.4 on average.", "It's in PBEsol since the DFT code's linear response in r²SCAN, as we've set it up, could have outlasted the time that we give a run."], "caution": "Some of these results are doubtful; see the notes after them.", "values": {"resistivity_300K_microohm_cm": 17, "principal_resistivity_300K_microohm_cm": [14, 15, 24], "directions_of_principal_resistivity": ["at 5° to a", "along b", "at 2° to c"], "resistivity_rise_300K_percent_per_K": 0.47, "resistivity_77K_microohm_cm": 1.1, "resistivity_of_8nm_wire_along_best_of_three_axes_300K_microohm_cm": 26, "current_weighted_mean_free_path_300K_nm": 8.6, "drude_lifetime_300K_fs": 13, "electronic_thermal_conductivity_by_wiedemann_franz_300K_W_per_m_K": 44, "plasma_energy_eV": 4.8, "principal_plasma_energy_eV": [4.0, 5.0, 5.2], "directions_of_principal_plasma_energy": ["at 3° to c", "along b", "at 7° to a"], "root_mean_square_fermi_speed_1e6_m_per_s": 0.58, "states_of_both_spins_at_fermi_level_per_eV_per_atom": 0.22, "electron_phonon_coupling_lambda": 0.4, "transport_electron_phonon_coupling": 0.42, "phonon_energy_below_which_half_of_the_transport_coupling_lies_meV": 29, "phonon_energy_below_which_half_of_the_resistivity_at_77K_lies_meV": 26}, "structure": {"cell": {"a": 5.347, "b": 3.078, "c": 16.842, "beta": 93.4}, "sites": [["Nb", "8f", 0.0179, 0.0437, 0.3485], ["B", "8f", 0.1174, 0.4568, 0.55], ["B", "8f", 0.1671, 0.4566, 0.75], ["B", "8f", 0.21, 0.4397, 0.9502]], "relaxed_in": "r²SCAN", "starting_structure": "a calculated one from the Open Quantum Materials Database"}, "ground_state": {"method": "r²SCAN", "program": "dft", "energy_above_hull_meV_per_atom": 94, "magnetic_order": "none"}, "notes_on_the_results": {"notes": ["The values aren't for the structure given, but for the one to which it relaxes again in PBEsol, where its volume is 1.4% smaller.", "In μΩ cm, the resistivity is 1207 times the transport coupling, λ_tr, over the square of the plasma energy in eV, times 0.77 for how fully 300 K excites the phonons, and times 0.97 for the rest: the current favours the states that scatter least, and the bands change within kT of the Fermi level. The rise with temperature and the value at 77 K are by Ziman's formula, which at 77 K lay 10 to 80% above the full Boltzmann equation in our tests.", "The wire is a square one along a, the best of three directions at right angles, whose walls scatter every electron diffusely. Wires in other directions may differ: in our two tests on cubic metals, they gave up to 7% more in NiAl, and about twice as much in ReO₃.", "The mean free path isn't scaled to the converged plasma energy, and its convergence with the mesh for the Fermi surface wasn't checked. With an eighth of the points on the mesh for the Fermi surface, the resistivity comes out within 1%, and the wire's differs by under 1%. The full mesh's density of states is within 3% of the converged one. The phonons' own mesh wasn't refined. The phonons were calculated directly at none of the wavevectors that would double the primitive cell, so an instability there could be missed."]}, "run_times": {"this_property": ["PBEsol single point (16 atoms, 60 k-points): 5 s on 4 vCPUs (Intel Xeon).", "PBEsol single point (16 atoms, 768 k-points): 7 s on 16 vCPUs (Intel Xeon).", "PBEsol relaxation (16 atoms, 288 k-points, 7 steps): 11 s on 16 vCPUs (Intel Xeon).", "PBEsol DFPT electron–phonon coupling with its ground state, Boltzmann resistivity and Eliashberg equations (16 atoms, 405 k-points, 15-point q-mesh, 7,680-point fine k- and q-mesh): 8.4 h on 60 vCPUs (Intel Xeon).", "Together these used 503 vCPU-hours."]}}